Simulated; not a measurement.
{"formula": "BaNi2In", "space_group": "Cmcm", "property": "relaxed structure and formation energy", "method": {"name": "r²SCAN", "program": "dft", "known_error": "On magnetic metals in our tests, it missed measured formation enthalpies by 0.08 eV per atom and volumes by 2% on average. Its competing phases and elements may have used any of our builds. Put on one zero, their energies agreed within 0.13 meV per atom in nine of ten, but about one magnetic run in fifty ended in another state."}, "notes": ["A learned potential took the relaxation's first steps, and DFT finished it. No distortion of lower symmetry was looked for, except any that an order of spins or orbitals brings, so the crystal may be unstable against one.", "The hull is built from a list of measured and predicted phases of these elements, in the same method. Most of those were relaxed by a learned potential and then loosely by DFT, which in a few left the potential's cell as it was.", "In our tests the cohesive energies of 22 transition metals missed by 0.4 eV per atom on average, and a compound carries its elements' errors in proportion.", "The states at the Fermi level are averaged over about 0.1 eV.", "The formation energy is relative to bcc Ba, ferromagnetic fcc Ni and tetragonal In.", "Our list of phases has no other structure of this formula, so none was compared."], "caution": "Some of these results are doubtful; see the notes after them.", "values": {"formation_energy_eV_per_atom": -0.183, "energy_above_hull_meV_per_atom": 107, "cohesive_energy_eV_per_atom": 3.62, "band_gap_eV": 0.0, "states_at_fermi_level_per_eV_per_atom": 0.61, "unenhanced_sommerfeld_coefficient_mJ_per_K2_per_mol_of_atoms": 1.43, "density_g_per_cm3": 6.41, "volume_Å3_per_atom": 23.95, "magnetic_order": "ferromagnetic", "kind_of_order_is_decided_in_this_method": false, "net_moment_μB_per_formula_unit": 0.7, "dimensions_of_bonding": 3, "is_polar": false, "nearest_neighbours_Å": {"Ni–Ni": 2.28, "Ni–In": 2.7, "Ba–Ni": 3.1}, "neighbours": {"Ba": "6 Ni (2 at 3.10 and 4 at 3.32 Å) and 7 In (1 at 3.69, 2 at 3.84 and 4 at 4.03 Å)", "Ni": "3 Ni (1 at 2.28 and 2 at 2.33 Å), 3 In (1 at 2.70 and 2 at 2.71 Å) and 3 Ba (1 at 3.10 and 2 at 3.32 Å)", "In": "6 Ni (2 at 2.70 and 4 at 2.71 Å) and 7 Ba (1 at 3.69, 2 at 3.84 and 4 at 4.03 Å)"}, "lowest_mixture_of_other_formulas": [{"formula": "BaIn", "space_group": "Cmcm", "share_of_atoms": 0.5, "formation_energy_eV_per_atom": -0.579, "structure_is_from": "the Materials Project"}, {"formula": "Ni", "share_of_atoms": 0.5}], "energy_above_that_mixture_meV_per_atom": 107}, "structure": {"cell": {"a": 4.109, "b": 13.852, "c": 6.733}, "sites": [["Ba", "4c", 0, 0.0873, 0.25], ["Ni", "8f", 0, 0.2434, 0.5809], ["In", "4c", 0, 0.3535, 0.25]], "relaxed_in": "r²SCAN", "before_relaxation": {"source": "a calculated one from the Alexandria database", "space_group": "Cmcm", "cell": {"a": 4.165, "b": 13.857, "c": 6.853}, "sites": [["Ba", "4c", 0, 0.0872, 0.25], ["Ni", "8f", 0, 0.2447, 0.5812], ["In", "4c", 0, 0.3536, 0.25]]}}, "notes_on_the_results": {"notes": ["The magnetic order is undecided, since the lowest states are too close to rank with confidence. DFT often gives a metal weak moments that the real one lacks, so this one's may not be real."]}, "run_times": {"relaxation_and_ground_state": ["The learned potential PET-OMat, first guess at the structure, which DFT may not use (8 atoms): 9 s on 4 vCPUs (AMD EPYC).", "r²SCAN single point, 5 runs (8 atoms): from 12 s (240 k-points, light settings) to 40 s (288 k-points, spin-polarised, light settings) on 4 vCPUs (Intel Xeon), summing to 2.3 min.", "r²SCAN single point, 12 runs (spin-polarised): from 11 s (16 atoms, 120 k-points, light settings) to 30 s (16 atoms, 240 k-points) on 16 vCPUs (Intel Xeon), summing to 4.2 min.", "r²SCAN relaxation (8 atoms, 192 k-points, spin-polarised, 5 steps): 17 s on 16 vCPUs (Intel Xeon).", "r²SCAN single point (8 atoms, 240 k-points, spin-polarised, light settings): 5.1 min on 4 vCPUs (Intel Xeon).", "r²SCAN single point (8 atoms, 240 k-points, spin-polarised, light settings): 69 s on 16 vCPUs (Intel Xeon).", "r²SCAN single point with band energies (8 atoms, 480 k-points, bands at 217 k-points, spin-polarised): 25 s on 16 vCPUs (Intel Xeon).", "Together these used 2.1 vCPU-hours."]}}